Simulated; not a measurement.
{"formula": "Y3Ge2Se", "space_group": "Immm", "property": "Bader charges", "method": {"name": "r²SCAN, with Bader's analysis of the density", "program": "our DFT code", "known_error": "In our tests on over 100 crystals, our DFT code's and VASP's mean charges of an element differed by 0.01 e in the median, and by about 0.3 e at most, in perchlorates, where our DFT code's match a calculation with all the electrons."}, "notes": ["A Bader charge is not an oxidation state: in a salt it's usually smaller, and in an alloy it also counts how the atoms share the space.", "Our own script averages the atoms' charges, and gives any maximum of the density on a bond between two like atoms of a non-metal or metalloid to those atoms.", "Electrons between the atoms, as in an electride, count as an atom's unless the density has a maximum there."], "structure": {"cell": {"a": 4.072, "b": 5.84, "c": 12.612}, "sites": [["Y", "2a", 0, 0, 0], ["Y", "4i", 0, 0, 0.3313], ["Ge", "4j", 0.5, 0, 0.1642], ["Se", "2d", 0.5, 0, 0.5]], "relaxed_in": "r²SCAN", "starting_structure": "a calculated one from the Alexandria database"}, "values": {"mean_charges_e": {"Y": 1.72, "Ge": -1.85, "Se": -1.48}, "mean_basin_volumes_Å3": {"Y": 16.3, "Ge": 34.6, "Se": 31.9}}, "ground_state": {"method": "r²SCAN", "program": "our DFT code", "energy_above_hull_meV_per_atom": 62, "magnetic_order": "none"}, "run_times": {"this_property": ["Our DFT code, r²SCAN single point with Bader charges (6 atoms, 576 k-points): 23 s on 4 vCPUs (AMD EPYC)."]}}